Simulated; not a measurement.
{"formula": "In0.5Y0.5Te", "space_group": "Fm-3m", "property": "random alloy", "of": {"alloy": "In1-xYxTe", "x": 0.5}, "method": {"name": "r²SCAN+rVV10 on a special quasirandom cell of 60 atoms, at 0 K and without the entropy of mixing", "program": "The DFT code, and icet 4.0 for the arrangement", "known_error": "We have no test on such alloys, and in our tests on eight alloys of two metals, the mixing energy missed the measured or fitted one by 17 meV per atom on average, and by 48 in Cu–Au."}, "notes": ["Neither end member was found to have moments, and the cell was calculated without spin.", "The distances are means over each shared site's 6 nearest atoms.", "The formation energy is relative to fcc In, hcp Y (ferromagnetic in r²SCAN+rVV10, unlike the real metal; the moments lower that metal by about 40 meV per Y atom) and trigonal Te."], "caution": "Some of these results are doubtful; see the notes after them.", "values": {"mixing_energy_meV_per_atom": -106.1, "interaction_parameter_eV_per_shared_site": -0.849, "formation_energy_eV_per_atom": -1.073, "density_g_per_cm3": 5.84, "volume_Å3_per_atom": 32.63, "volume_above_vegards_law_percent": 11.5, "mean_nearest_neighbour_distances_Å": {"In–Te": 3.29, "Y–Te": 3.12}}, "structure": {"cell": {"a": 6.391}, "sites": [[{"In": 0.5, "Y": 0.5}, "4a", 0, 0, 0], ["Te", "4b", 0.5, 0.5, 0.5]], "relaxed_in": "r²SCAN+rVV10", "starting_structure": "one between the relaxed InTe and YTe, both begun in the structure of InTe, which is a measured one from the Crystallography Open Database"}, "ground_state": {"method": "r²SCAN+rVV10", "program": "dft", "energy_above_hull_meV_per_atom": 90}, "notes_on_the_results": {"notes": ["By a learned potential, YTe would distort in this structure and gain 7 meV per atom. Its energy and volume leave that out, while the alloy's cell was free to distort, so the mixing energy may be too low, and the departure from Vegard's law may be the distortion's.", "Among measured and predicted phases the hull is of Y2Te3 (Fddd), In4Te3 (Pnnm) and In, and lies 196 meV per atom below the end members in this structure, from which the mixing energy is taken.", "The mixing energy takes the end members on their usual meshes, and would be −105.2 meV per atom with them on the cell's own k-points. In our tests on small cells of metals, the k-points left errors of up to 4 meV per atom in the mixing energy.", "The structure is the supercell's average, in InTe's symmetry, and the atoms lie up to 0.43 Å from its sites. A learned potential took the relaxation's first steps, and DFT finished it.", "Another structure of this formula, one built by analogy with a form of TlYTe₂, in space group R-3m, lies 71 meV per atom below the crystal. That structure has a formation energy of −1.144 eV per atom and 33.3 Å³ per atom, and is listed with 4 atoms in its primitive cell. On its own mesh of k-points, that structure's gap is 0.1 eV in r²SCAN+rVV10 (a full calculation, which looks between those k-points, may find it up to 1 eV narrower, or closed)."]}, "run_times": {"this_property": ["r²SCAN+rVV10 single point, 3 runs (2 atoms): from 7 s (1,024 k-points, light settings) to 9 s (5×5×5 k-mesh, spin-polarised) on 4 vCPUs (Intel Xeon), summing to 24 s.", "r²SCAN+rVV10 relaxation, 3 runs (2 atoms): from 10 s (12×12×12 k-mesh, spin-polarised, 5 steps) to 20 s (15×15×15 k-mesh, 4 steps) on 4 vCPUs, summing to 43 s.", "r²SCAN+rVV10 single point with band energies (2 atoms, 9×9×9 k-mesh, bands at 132 k-points): 8 s on 4 vCPUs (Intel Xeon).", "r²SCAN+rVV10 single point with density of states (2 atoms, 13×13×13 k-mesh): 8 s on 4 vCPUs (Intel Xeon).", "r²SCAN+rVV10+SOC single point with density of states (2 atoms, 13×13×13 k-mesh): 17 s on 4 vCPUs (Intel Xeon).", "The learned potential PET-MAD, first guess at the structure, which DFT may not use (2 atoms): 13 s on 4 vCPUs (AMD EPYC).", "r²SCAN+rVV10 single point, 7 runs (2 atoms): from 5 s (5×5×5 k-mesh, spin-polarised) to 29 s (1,800 k-points) on 4 vCPUs (AMD EPYC), summing to 84 s.", "r²SCAN+rVV10 single point (60 atoms, 60 k-points): 3.6 min on 16 vCPUs (AMD EPYC).", "r²SCAN+rVV10 relaxation, 4 runs (2 atoms): from 5 s (9×9×9 k-mesh, 2 steps) to 9 s (15×15×15 k-mesh, 3 steps) on 4 vCPUs (AMD EPYC), summing to 28 s.", "r²SCAN+rVV10 relaxation (60 atoms, 3×3×3 k-mesh, 5 steps): 4.8 min on 16 vCPUs (AMD EPYC).", "r²SCAN+rVV10 single point with band energies (2 atoms, 9×9×9 k-mesh, bands at 132 k-points): 5 s on 4 vCPUs (AMD EPYC).", "r²SCAN+rVV10 single point with band energies, 3 runs (60 atoms, 3×3×3 k-mesh): from 2.9 min (bands at 15 k-points) to 8.7 min (bands at 93 k-points) on 16 vCPUs (AMD EPYC), summing to 16 min.", "The learned potential PET-MAD, relaxations of the shaken end members, with the choice of their supercell (60 atoms): 76 s on 4 vCPUs (AMD EPYC).", "icet and the learned potential PET-MAD, search for a special quasirandom structure, and its relaxation to start DFT from (60 atoms): 40 s on 4 vCPUs (AMD EPYC).", "Together these used 6.9 vCPU-hours.", "Of these, the runs added for a random alloy's supercell (methods run: r²SCAN+rVV10, a learned potential) used 6.9 vCPU-hours.", "A calculation may also rest on runs that weren't added for it.", "Its runs, timed or not, include those on its pure end members."]}}